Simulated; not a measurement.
{"title": "Y dissolved in CsCl-type RuSi", "series": ["Guests in CsCl-type RuSi, on the Ru site", "Guests in CsCl-type RuSi, on the Si site", "Y in silicides, on a metal's site", "Y in silicides, on a non-metal's site"], "method": "Plane-wave PAW DFT in our DFT code, in a neutral periodic cell of the ideal crystal, of fixed size, at 0 K, with no zero-point energy or spin–orbit coupling. The learned potential PET-OMat-S 1.0 proposed starting structures, and gives none of the values. r²SCAN relaxed them with quicker settings: a 2×2×2 k-mesh, a smearing of 0.2 eV, coarser grids, larger cores for a host's late metals, and plane waves that fade out around 390 eV. r²SCAN's energies are single points at those structures, on a 6×6×6 mesh (interpolated from a coarser one) with that cutoff at 450 eV and a search for lower electronic and magnetic states, and are extrapolated from a smearing of 0.1 eV to none. PBEsol, RPBE and optB86b-vdW gave single points on the coarse mesh, with spin only where r²SCAN has moments and with those structures stretched to each one's own lattice, and take r²SCAN's correction for the mesh.", "definitions": "A solution energy is that of putting one guest atom in the crystal, and is positive where that costs energy. The guest comes from hexagonal close-packed Y. A removed host atom goes to a reservoir at either of two limits. Each is where the host meets that pure element (hexagonal close-packed Ru; diamond-cubic Si) or, if that comes first, where the other element's vacancies cost nothing. Each method has its own limits, which are named as in r²SCAN. These are outer bounds, which ignore antisites, the host's other compounds and any that the guest would form. A relaxation volume is by how much the defect would swell a free crystal, from the cell's pressure. The strain energy is roughly what that swelling would take off the solution energy, and hasn't been taken off. A route's highest saddle includes the making of any vacancy, and so is its activation energy in equilibrium, along its easiest direction. Routes and sites that aren't listed aren't compared, and may be lower.", "known_errors": "These solution energies haven't been checked against measurements. In compounds, activation energies were on average 51% off the measured ones, and 9 of 10 were too high. That misses our mark for the values. In tests, a final mesh 1.6 times as dense moved 9 solution energies by 0.03 eV on average (0.9% of their size, and 0.06 eV at most). Cells of twice the size moved 15 solution energies by 0.05 eV on average (1.4% of their size, and 0.19 eV at most). VASP in our DFT code's place moved 9 solution energies by 0.01 eV on average (0.3% of their size, and 0.03 eV at most).", "doubts": ["Some of these results are doubtful; see the notes after them."], "host": {"name": "CsCl-type RuSi", "structure": "CsCl type", "space_group": "Pm-3m (221)", "r²SCAN lattice constants, Å": [2.914, 2.914, 2.914], "r²SCAN bulk modulus, GPa": 279, "supercell": "108 sites, at least 12.36 Å from their images", "formation energy, eV per atom": {"r²SCAN": -0.65, "PBEsol": -0.71, "RPBE": -0.6, "optB86b-vdW": -0.59}, "r²SCAN mean Bader charges, e": {"Ru": -0.78, "Si": 0.78}, "r²SCAN chemical potentials, in eV from the pure elements'": {"Si-rich": {"Ru": -1.3, "Si": 0.0}}}, "sites": {"on the Ru site": {"solution energy, eV": {"against pure Ru": {"r²SCAN": 4.09, "PBEsol": 3.57, "RPBE": 3.39, "optB86b-vdW": 3.21}, "Ru-rich (where Si vacancies cost nothing)": {"r²SCAN": 3.06, "PBEsol": 3.06, "RPBE": 2.66, "optB86b-vdW": 2.63}, "Si-rich": {"r²SCAN": 2.79, "PBEsol": 2.14, "RPBE": 2.19, "optB86b-vdW": 2.03}}, "agreement": "r²SCAN, PBEsol, RPBE and optB86b-vdW put its value against pure Ru from 3.21 to 4.09 eV, a spread of 22% of r²SCAN's value.", "in r²SCAN": {"guest's nearest atoms' distances, Å": {"Si": [2.7, 2.7, 2.7, 2.7, 2.7, 2.7, 2.7, 2.7], "Ru": [2.94, 2.95, 2.95, 2.95, 2.96, 2.97]}, "guest's Bader charge, e": 1.38, "guest's Bader volume, Å³": 11.9, "guest's moment, μB": 0.0, "relaxation volume, Å³": 16.1, "those distances in the perfect crystal, Å": {"Si": [2.52, 2.52, 2.52, 2.52, 2.52, 2.52, 2.52, 2.52], "Ru": [2.91, 2.91, 2.91, 2.91, 2.91, 2.91]}, "guest's distance from the site, Å": 0.01, "largest move of a host atom, Å": 0.18, "strain energy of the fixed cell, eV": 0.17, "atoms around the guest (x y z from it, Å)": "Si -1.56 -1.55 1.56; Si -1.56 -1.55 -1.57; Si 1.56 -1.55 1.56; Si 1.56 -1.55 -1.57; Si -1.56 1.57 1.56; Si -1.56 1.57 -1.56; Si 1.56 1.57 1.56; Si 1.56 1.56 -1.56; Ru 0.00 -2.94 0.00; Ru -2.95 0.01 0.00; Ru 2.95 0.01 0.00; Ru 0.00 2.95 0.00; Ru 0.00 0.01 2.96; Ru 0.00 0.01 -2.97"}}, "on the Si site": {"solution energy, eV": {"against pure Si": {"r²SCAN": 0.85, "PBEsol": 1.1, "RPBE": 1.01, "optB86b-vdW": 0.72}, "Ru-rich (where Si vacancies cost nothing)": {"PBEsol": 0.18, "RPBE": 0.54, "optB86b-vdW": 0.12}, "Si-rich": {"r²SCAN": 0.85, "PBEsol": 1.1, "RPBE": 1.01, "optB86b-vdW": 0.72}}, "in r²SCAN": {"guest's nearest atoms' distances, Å": {"Ru": [2.66, 2.66, 2.66, 2.66, 2.66, 2.66, 2.66, 2.66], "Si": [2.95, 2.95, 2.95, 2.95, 2.95, 2.95]}, "guest's Bader charge, e": 1.45, "guest's Bader volume, Å³": 11.1, "guest's moment, μB": 0.0, "relaxation volume, Å³": 11.5, "those distances in the perfect crystal, Å": {"Ru": [2.52, 2.52, 2.52, 2.52, 2.52, 2.52, 2.52, 2.52], "Si": [2.91, 2.91, 2.91, 2.91, 2.91, 2.91]}, "guest's distance from the site, Å": 0.0, "largest move of a host atom, Å": 0.13, "strain energy of the fixed cell, eV": 0.09, "atoms around the guest (x y z from it, Å)": "Ru -1.54 -1.53 1.53; Ru 1.53 1.53 1.54; Ru -1.53 -1.53 -1.54; Ru 1.53 1.53 -1.54; Ru -1.53 1.53 1.54; Ru 1.53 -1.54 1.53; Ru 1.53 -1.54 -1.53; Ru -1.53 1.53 -1.54; Si 0.00 0.00 2.95; Si 0.00 0.00 -2.95; Si 0.00 2.95 0.00; Si -2.95 0.00 0.00; Si 2.95 0.00 0.00; Si 0.00 -2.95 0.00"}}}, "compared": {"Ru-rich (where Si vacancies cost nothing)": {"lowest of these sites": {"r²SCAN": "Si site", "PBEsol": "Si site", "RPBE": "Si site", "optB86b-vdW": "Si site"}, "each route's highest saddle over the guest on its lowest site, or in a pair with a vacancy where that lies lower, eV": {"by Ru vacancies": {"r²SCAN": 5.94, "PBEsol": 7.24, "RPBE": 5.79, "optB86b-vdW": 6.53}, "by Si vacancies": {"r²SCAN": 2.66, "PBEsol": 2.56, "RPBE": 2.36, "optB86b-vdW": 2.47}}, "such a pair's depth under the lowest site, with its vacancy paid for and with no clusters, eV": {"on Si sites": {"r²SCAN": -0.08, "PBEsol": -0.01, "RPBE": 0.07, "optB86b-vdW": 0.07}}, "lowest of these routes": {"r²SCAN": "by Si vacancies", "PBEsol": "by Si vacancies", "RPBE": "by Si vacancies", "optB86b-vdW": "by Si vacancies"}}, "Si-rich": {"lowest of these sites": {"r²SCAN": "Si site", "PBEsol": "Si site", "RPBE": "Si site", "optB86b-vdW": "Si site"}, "each route's highest saddle over the guest on its lowest site, eV": {"by Ru vacancies": {"r²SCAN": 5.13, "PBEsol": 4.48, "RPBE": 4.31, "optB86b-vdW": 4.65}, "by Si vacancies": {"r²SCAN": 2.93, "PBEsol": 3.48, "RPBE": 2.76, "optB86b-vdW": 2.99}}, "lowest of these routes": {"r²SCAN": "by Si vacancies", "PBEsol": "by Si vacancies", "RPBE": "by Si vacancies", "optB86b-vdW": "by Si vacancies"}}}, "notes_on_the_results": {"doubts": ["In r²SCAN the guest and a vacancy on the Ru sites still attract by 0.57 eV when 4.12 Å apart. If that comes from the cell's size, that site's solution, binding and activation energies are off by up to as much.", "The route by Ru vacancies has doubts, which its own record lists."]}, "run_times": ["r²SCAN relaxation of the perfect supercell, in our DFT code (108 atoms): 90 s on 16 vCPUs (Intel Xeon).", "r²SCAN single points at the full cutoff, on the fine mesh with a search for lower electronic states, and on the coarse mesh, in our DFT code, 3 runs (108 atoms): 40 to 44 s each on one H100.", "single points in PBEsol, RPBE, optB86b-vdW, in our DFT code, 3 runs (108 atoms): 11 to 18 s each on one H100.", "relaxations of a reference crystal or molecule in each functional, in our DFT code, 8 runs (2 to 8 atoms): 6 to 14 s each on 8 vCPUs (AMD EPYC).", "a search for single sites' forms with the learned potential PET-OMat-S 1.0, which only proposes structures, 2 runs (108 atoms): 44 to 47 s each on 4 vCPUs (AMD EPYC).", "r²SCAN relaxations of one site, in our DFT code, 2 runs (108 atoms): 38 to 73 s each on 8 vCPUs (AMD EPYC 9755)."]}